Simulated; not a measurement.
{"formula": "BaSr2Y2Cu2PtO10", "space_group": "Cm", "property": "orbital make-up of the electronic states", "method": {"name": "r²SCAN+U (U = 3 eV on Cu), with Löwdin's projections of the states", "program": "our DFT code", "known_error": "In our tests on eleven compounds of Cr to Ni, VASP's U, which acts on other orbitals than our DFT code's, gave the d states 1 to 9 points more of the valence edge, in one made the lowest empty state another band's, and moved the d states' centre up by up to 0.4 eV and the anion's p down by up to 0.6 in the five where those were compared, while another choice of orbitals often changes a share by 10 to 60% of itself."}, "notes": ["Our DFT code projects the states on free atoms' orbitals, made orthogonal by Löwdin's method, and our own script averages over energy, so counts and shares are approximate.", "A shell's centre is the mean energy of the middle 80% of its filled states, over all its element's atoms, and its marks are the means around their 10% and 90% points. Its count includes its share of the bonds, so a formally empty shell has one too.", "What a shell has below the lowest energy that is counted, as in the 2s bands of N, O and F, is left out, so its count can be short.", "Energies are from the valence-band top, and states are counted down to −12 eV, or −17 for Ba 5p. A shell may have gaps between its marks, so its centre is a mean and needn't be a level. Weight in a distant band can pull a mark far out, and the centre too.", "The U lowers the filled states of the shell that it acts on and raises the empty ones, so these figures depend on its size.", "The shares of the highest filled and the lowest empty state are means over any states that are degenerate with them. Those within 0.3 eV can differ, since a flatter band nearby can outweigh that state.", "The rest of the states lies in shells that aren't named, such as most elements' outer s, or in no orbital, as between the atoms. Most metals' empty p shells aren't projected on, so their neighbours' counts and shares take in part of that weight.", "The empty d shells of Ba and Sr are projected on for the shares, and not for the counts.", "The d shells of Ba, Sr and Y are wide enough to take in part of the neighbours' states, so their weight in the filled states can be too high.", "These states are calculated without spin–orbit coupling, which would split Ba 5p and Pt 5d.", "The remaining notes are on the crystal's structure and ground state.", "In our tests on ten oxides and oxychlorides of divalent Cu, the gap in r²SCAN with a U missed measured ones by 0.4 eV on average, and was from 1.0 too narrow to 0.4 too wide.", "r²SCAN+U can choose the wrong magnetic order, or give one to a crystal that really has none.", "Where Cu is beyond divalent, the gap and the moments can be false: r²SCAN with a U gave both to LaCuO₃, whose films are paramagnetic metals (Wang et al., arXiv:2504.07369, 2025)."], "caution": "The crystal's structure or ground state is in some doubt; see the notes after the results.", "values": {"filled_shells": {"Ba 5p": {"electrons_per_atom": 5.9, "centre_eV": -11.32, "lower_mark_eV": -11.4, "upper_mark_eV": -9.9}, "Y 4d": {"electrons_per_atom": 1.3, "centre_eV": -2.85, "lower_mark_eV": -5.1, "upper_mark_eV": -1.2}, "Cu 3d": {"electrons_per_atom": 9.2, "centre_eV": -3.81, "lower_mark_eV": -5.5, "upper_mark_eV": -1.6}, "Pt 5d": {"electrons_per_atom": 7.6, "centre_eV": -3.82, "lower_mark_eV": -6.0, "upper_mark_eV": -0.3}, "O 2p": {"electrons_per_atom": 5.1, "centre_eV": -2.53, "lower_mark_eV": -5.2, "upper_mark_eV": -0.7}}, "shares_within_0.3_eV_of_the_valence_band_top_percent": {"O 2p": 61, "Pt 5d": 26, "Cu 3d": 7, "Y 4d": 1, "Sr 4d": 1, "Ba 5d": 1, "the rest": 3}, "shares_within_0.3_eV_of_the_conduction_band_bottom_percent": {"Cu 3d": 58, "O 2p": 33, "Y 4d": 2, "Sr 4d": 1, "Ba 5d": 1, "Pt 5d": 1, "the rest": 5}, "shares_of_the_highest_filled_state_percent": {"O 2p": 67, "Pt 5d": 15, "Cu 3d": 12, "Sr 4d": 1, "Y 4d": 1, "the rest": 3}, "shares_of_the_lowest_empty_state_percent": {"Cu 3d": 59, "O 2p": 30, "Y 4d": 2, "Sr 4d": 1, "Ba 5d": 1, "the rest": 6}}, "structure": {"cell": {"a": 12.302, "b": 5.689, "c": 7.354, "beta": 105.55}, "sites": [["Ba", "2a", -0.0007, 0, 0.0002], ["Sr", "2a", 0.1497, 0, 0.5273], ["Sr", "2a", 0.2972, 0, 0.0517], ["Y", "2a", 0.4593, 0, 0.6548], ["Y", "2a", 0.8387, 0, 0.4004], ["Cu", "2a", 0.5621, 0, 0.3276], ["Cu", "2a", 0.7362, 0, 0.7272], ["Pt", "2a", 0.648, 0, 0.0281], ["O", "2a", 0.4772, 0, 0.9825], ["O", "2a", 0.8149, 0, 0.0724], ["O", "4b", 0.1323, 0.2699, 0.8114], ["O", "4b", 0.1697, 0.2703, 0.2459], ["O", "4b", 0.3245, 0.2634, 0.6462], ["O", "4b", 0.4739, 0.2362, 0.4076]], "relaxed_in": "r²SCAN+U (U = 3 eV on Cu)", "starting_structure": "a calculated one from the Materials Project"}, "ground_state": {"method": "r²SCAN+U", "program": "our DFT code", "energy_above_hull_meV_per_atom": 14, "magnetic_order": "ferrimagnetic"}, "notes_on_the_results": {"notes": ["The highest energy at which Ba 5p holds most of the states is −11.09 eV, and the next band begins 4.65 eV above that.", "The remaining notes are on the crystal's structure and ground state.", "Its opposed Cu moments are equal, as in an antiferromagnet, and it counts as ferrimagnetic only because no symmetry relates their sites.", "The electrons with a U may settle in several states, and this is the lowest that a search found in this cell."]}, "run_times": {"this_property": ["Our DFT code, r²SCAN+U single point with density of states, 2 runs (18 atoms, 100 k-points, 968-point k-mesh for the density of states, spin-polarised): 3.0 min each on 16 vCPUs (AMD EPYC).", "Of these, the runs added for the analysis of the shells (methods run: r²SCAN+U) used 47 vCPU-minutes.", "Of these, the runs added for the analysis of the band edges (methods run: r²SCAN+U) used 48 vCPU-minutes.", "A calculation may also rest on runs that weren't added for it."]}}